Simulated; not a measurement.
{"formula": "Cs3(BH4)(B12H12)", "space_group": "P23", "property": "lattice thermal conductivity", "of": {"temperature_K": 300}, "method": {"name": "harmonic phonons by finite displacements in r²SCAN", "program": "Our DFT code for the forces and phonopy 4.13 for the interpolation, with our own scripts for the force constants and sums", "known_error": "In our tests of r²SCAN, 11 of 136 crystals with a measured structure had an imaginary mode, and in 7 crystals whose lowest mode was at 20i to 73i cm⁻¹, VASP's lay within 9 cm⁻¹ of it."}, "notes": ["The remaining notes are on the crystal's structure and ground state.", "The gap in r²SCAN is typically 20 to 30% too narrow, by our tests."], "caution": "Some of these results are doubtful; see the notes after them.", "structure": {"cell": {"a": 7.804}, "sites": [["Cs", "3c", 0, 0.5, 0.5], ["B", "1b", 0.5, 0.5, 0.5], ["B", "12j", 0, 0.1132, 0.184], ["H", "4e", 0.4089, 0.4089, 0.4089], ["H", "12j", 0, 0.1893, 0.3166]], "relaxed_in": "r²SCAN", "starting_structure": "a calculated one from the Materials Cloud three-dimensional crystals database, as copied in the data set Massive Atomic Diversity"}, "values": {"conductivity_W_per_m_K": null}, "ground_state": {"method": "r²SCAN", "program": "our DFT code", "energy_above_hull_meV_per_atom": 33, "magnetic_order": "none"}, "notes_on_the_results": {"notes": ["No conductivity was calculated, since the Boltzmann equation needs every phonon to be real.", "There are imaginary modes at 5 of the 5 wavevectors that were calculated. The lowest calculated mode is 79i cm⁻¹ at X. It has 58% of its kinetic energy on B, 25% on Cs and 17% on H. H moves furthest. So the crystal would distort at 0 K, unless zero-point motion prevents it. Heat can make such a structure stable, which harmonic phonons can't show."]}, "run_times": {"this_property": ["Our DFT code, r²SCAN single point, 19 runs (32 atoms, 16 k-points): 16 to 20 s each on 4 vCPUs (AMD EPYC), summing to 5.7 min.", "Our DFT code, r²SCAN single point, 90 runs: from 8 s (64 atoms, 8 k-points) to 22 s (128 atoms, 4 k-points) on 16 vCPUs, summing to 19 min.", "Our DFT code, r²SCAN DFPT permittivity and Born charges with their ground state (32 atoms, 3×3×3 k-mesh, further k-points of its own for the field's response): 13 s on 16 vCPUs (AMD EPYC).", "phonopy, phonon spectrum and thermal properties from given force constants (32 atoms): 3 s on 4 vCPUs (AMD EPYC).", "phonopy, phonon density of states from given force constants (32 atoms): 2 s on 4 vCPUs (AMD EPYC).", "Together these used 5.5 vCPU-hours."]}}